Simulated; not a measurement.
{"formula": "Zr6IrPd", "space_group": "I4/mmm", "property": "relaxed structure and formation energy", "method": {"name": "r²SCAN", "program": "dft", "known_error": "On alloys and other crystals with few anions or none in our tests, it missed measured formation enthalpies by 0.05 eV per atom and volumes by 1.5% on average. Its competing phases and elements may have used any of our builds. Put on one zero, their energies agreed within 0.13 meV per atom in nine of ten, but about one magnetic run in fifty ended in another state."}, "notes": ["A learned potential took the relaxation's first steps, and DFT finished it. No distortion of lower symmetry was looked for, except any that an order of spins or orbitals brings, so the crystal may be unstable against one.", "The values with spin–orbit coupling rest on a further run, with no atom moved. All the others leave it out.", "The hull is built from a list of measured and predicted phases of these elements, in the same method. Most of those were relaxed by a learned potential and then loosely by DFT, which in a few left the potential's cell as it was.", "In our tests the cohesive energies of 22 transition metals missed by 0.4 eV per atom on average, and a compound carries its elements' errors in proportion.", "The states at the Fermi level are averaged over about 0.1 eV.", "A label such as Zr1 counts that element's sites, in the structure's order.", "The formation energy is relative to ω-Zr (lower in r²SCAN than its usual form), fcc Ir and fcc Pd (ferromagnetic in r²SCAN, unlike the real metal; the moments lower that metal by about 10 meV per Pd atom).", "Our list of phases has no other structure of this formula, so none was compared."], "values": {"formation_energy_eV_per_atom": -0.428, "energy_above_hull_meV_per_atom": 43, "cohesive_energy_eV_per_atom": 6.1, "band_gap_eV": 0.0, "states_at_fermi_level_per_eV_per_atom": 0.87, "unenhanced_sommerfeld_coefficient_mJ_per_K2_per_mol_of_atoms": 2.04, "density_g_per_cm3": 8.56, "volume_Å3_per_atom": 20.5, "magnetic_order": "none", "formation_energy_with_spin_orbit_eV_per_atom": -0.425, "band_gap_with_spin_orbit_eV": 0.0, "states_at_fermi_level_with_spin_orbit_per_eV_per_atom": 0.89, "dimensions_of_bonding": 3, "is_polar": false, "nearest_neighbours_Å": {"Zr–Ir": 2.86, "Zr–Pd": 2.86, "Zr–Zr": 3.13}, "neighbours": {"Zr1": "12 Zr (4 at 3.13, 4 at 3.14 and 4 at 3.32 Å)", "Zr2": "2 Ir at 2.86 Å, 2 Pd at 2.86 Å and 9 Zr at 3.13 to 3.32 Å", "Ir": "8 Zr at 2.86 Å and 4 Pd at 3.32 Å", "Pd": "8 Zr at 2.86 Å and 4 Ir at 3.32 Å"}, "lowest_mixture_of_other_formulas": [{"formula": "Zr2Ir", "space_group": "Pnma", "share_of_atoms": 0.375, "formation_energy_eV_per_atom": -0.765, "structure_is_from": "Alexandria"}, {"formula": "Zr2Pd", "space_group": "I4/mmm", "share_of_atoms": 0.375, "formation_energy_eV_per_atom": -0.49, "structure_is_from": "the Materials Project"}, {"formula": "Zr", "share_of_atoms": 0.25}], "energy_above_that_mixture_meV_per_atom": 43}, "structure": {"cell": {"a": 4.7, "c": 14.849}, "sites": [["Zr", "4e", 0, 0, 0.2495], ["Zr", "8g", 0, 0.5, 0.1102], ["Ir", "2a", 0, 0, 0], ["Pd", "2b", 0, 0, 0.5]], "relaxed_in": "r²SCAN", "before_relaxation": {"source": "a calculated one from the Alexandria database", "space_group": "I4/mmm", "cell": {"a": 4.715, "c": 14.87}, "sites": [["Zr", "4e", 0, 0, 0.2496], ["Zr", "8g", 0, 0.5, 0.111], ["Ir", "2a", 0, 0, 0], ["Pd", "2b", 0, 0, 0.5]]}}, "notes_on_the_results": {"notes": ["No lower state came from starting with parallel or opposed spins."]}, "run_times": {"relaxation_and_ground_state": ["The learned potential PET-MAD, first guess at the structure, which DFT may not use (8 atoms): 9 s on 4 vCPUs (Intel Xeon).", "r²SCAN single point, 19 runs: from 7 s (8 atoms, 75 k-points, spin-polarised) to 31 s (16 atoms, 128 k-points, spin-polarised, light settings) on 4 vCPUs (AMD EPYC), summing to 4.8 min.", "r²SCAN relaxation (8 atoms, 243 k-points, 5 steps): 16 s on 4 vCPUs (AMD EPYC).", "r²SCAN single point with band energies (8 atoms, 288 k-points, bands at 128 k-points): 15 s on 4 vCPUs (AMD EPYC).", "r²SCAN single point with density of states (8 atoms, 147 k-points, 1,176-point k-mesh for the density of states): 15 s on 4 vCPUs (AMD EPYC).", "r²SCAN+SOC single point with density of states (8 atoms, 147 k-points, 1,176-point k-mesh for the density of states): 18 s on 16 vCPUs (AMD EPYC).", "Together these used 28 vCPU-minutes."]}}